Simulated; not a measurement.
{"material": "amorphous Si₈₂Al₁₈ oxide", "family": "silicate glasses and oxynitrides", "design": {"base": "Si", "second": "Al", "second_percent": 18, "third": null, "third_percent": 0, "fourth": null, "fourth_percent": 0, "nitrogen": 0}, "nominal_atomic_percent": {"Al": 6.19, "O": 65.64, "Si": 28.18}, "method": "One cell of this glass, which learned potentials quenched from the melt and DFT then relaxed. One cell's values scatter about the glass's. Springs kept the hot anions from pairing. So fast a quench leaves more disorder than a real glass has, and the composition may really crystallise or unmix. VASP then calculated the cells in r²SCAN+rVV10 at one k-point, without spin. A cell counts as relaxed if no force is over 0.15 eV/Å. A learned potential proposes how the ions follow a strain or a field, and directions in which it slides are pinned. That can leave one cell's modulus a fifth too high. The moduli are Voigt's averages, an upper bound. Neighbours are counted within 1.32 times the cation's usual distance to its three nearest anions, and their means are over the cations. The mean bond length averages each kind of bond's median. The formation energy is from the elements' crystals and molecules, whose runs had their own cutoff and k-meshes, with no correction. The electrons' responses are plain r²SCAN's. The spectrum is of independent electrons on a finer mesh, with the empty bands raised by HSE06's shift. Tauc's line is fitted where α is 30,000 to 200,000 per cm, and no gap is given where it ends well below the cells' lowest transitions. The index is at 633 nm, from ε∞ in a finite field, with that spectrum's dispersion.", "check_against_measurements": {"summary": "Against measurements on dense films and bulk glasses of oxides and oxynitrides, this method's mean error, and its root-mean-square error in a change, were: density 1% low and 5% (45 cases); Young's modulus 18% low and 21% (29 cases); index 1% high and 3% (34 cases); dielectric constant κ 3% low and 37% (76 cases); Tauc gap 13% low and 23% (31 cases, and 1 with no value). Over amorphous materials of all sorts, they were 1% high and 2% for 50 bond lengths, and 1% high and 13% for 53 coordination numbers. No formation energy or thermal conductivity was compared.", "properties": {"density": {"bar": "met", "least_change_taken_as_resolved": "12%"}, "Young's modulus": {"bar": "missed, with an error in a change of 21% (23% among films), against a bar of 11% and 64% for predicting no change", "least_change_taken_as_resolved": "26%"}, "refractive index": {"bar": "missed, with an error in a change of 4.1% among films, against a bar of 3.5% and 19% for predicting no change", "least_change_taken_as_resolved": "7%"}, "dielectric constant κ": {"bar": "missed, with an error in a change of 37% (45% among films), against a bar of 15% and 90% for predicting no change", "least_change_taken_as_resolved": "57%"}, "Tauc gap": {"bar": "missed, with an error in a change of 23%, against a bar of 9% and 39% for predicting no change", "least_change_taken_as_resolved": "26%"}, "mean bond length": {"bar": "missed, with an error in a change of 2.7% among films, against a bar of 2% and 22% for predicting no change", "least_change_taken_as_resolved": "4%"}, "mean coordination number": {"bar": "missed, with an error in a change of 13% (15% among films), against a bar of 10% and 69% for predicting no change", "least_change_taken_as_resolved": "17%"}}}, "atoms_in_the_cell": {"Al": 6, "O": 65, "Si": 28}, "density_g_per_cm3": 2.262, "youngs_modulus_gpa": 73.732, "mean_coordination": 4.0, "mean_bond_length_angstrom": 1.641, "formation_energy_ev_per_atom": -2.967, "static_dielectric_constant": 4.111, "refractive_index": 1.479, "tauc_gap_ev": 7.135, "bulk_modulus_gpa": 49.645, "shear_modulus_gpa": 29.435, "electronic_dielectric_constant": 2.163, "hse06_gap_between_levels_at_gamma_ev": 6.24, "failures": [], "structure_from_the_learned_potential": {"cubic_cell_side_angstrom": 11.371, "positions_angstrom": {"Al": [[6.128, 3.301, 0.857], [9.266, 11.122, 0.853], [10.499, 11.254, 7.112], [8.826, 8.659, 0.025], [0.868, 0.885, 0.683], [6.116, 6.372, 6.531]], "O": [[3.492, 9.284, 1.438], [3.733, 2.602, 3.446], [1.907, 10.653, 9.274], [3.286, 6.666, 0.91], [8.389, 0.684, 1.945], [9.396, 3.021, 2.738], [4.069, 1.677, 9.338], [2.008, 1.554, 7.889], [10.632, 0.725, 3.188], [1.261, 8.496, 5.343], [8.647, 0.802, 9.418], [5.917, 2.101, 11.047], [3.931, 5.287, 3.075], [6.973, 1.517, 6.641], [4.384, 1.788, 6.734], [1.085, 8.071, 1.224], [4.17, 9.439, 8.523], [6.668, 6.154, 4.902], [5.982, 8.047, 7.035], [1.512, 4.158, 3.215], [7.12, 5.535, 7.696], [11.179, 10.702, 5.653], [6.181, 0.1, 9.368], [10.429, 0.84, 0.006], [2.644, 8.433, 10.462], [9.995, 4.79, 0.765], [0.893, 2.083, 4.738], [4.656, 5.447, 6.413], [1.794, 8.428, 7.972], [1.373, 1.655, 2.128], [9.56, 1.285, 6.826], [11.154, 0.845, 8.809], [7.868, 9.631, 8.668], [6.056, 9.605, 1.807], [8.371, 1.232, 4.475], [2.199, 6.29, 6.625], [9.862, 3.039, 10.039], [9.252, 6.024, 4.879], [8.946, 7.39, 7.818], [5.522, 7.059, 2.161], [8.75, 5.42, 9.778], [3.66, 8.607, 6.117], [9.962, 9.472, 1.172], [8.111, 10.363, 11.1], [9.756, 8.302, 10.045], [5.53, 1.022, 4.555], [4.589, 11.121, 11.285], [4.453, 0.283, 2.382], [2.592, 4.119, 5.28], [0.872, 10.598, 1.104], [11.191, 4.413, 5.391], [7.57, 7.748, 0.672], [10.294, 9.771, 7.923], [8.653, 3.486, 5.64], [7.753, 7.868, 3.258], [5.179, 4.746, 0.822], [1.618, 11.01, 3.964], [6.081, 2.495, 2.391], [7.909, 3.782, 0.533], [11.29, 9.216, 3.32], [3.117, 3.871, 7.83], [8.074, 5.338, 2.709], [1.522, 1.523, 10.599], [5.39, 10.66, 6.54], [9.736, 5.028, 7.395]], "Si": [[0.662, 9.83, 4.636], [9.163, 4.288, 10.806], [8.39, 1.903, 5.947], [6.721, 8.106, 1.991], [1.433, 0.797, 9.186], [8.582, 5.857, 8.189], [2.661, 9.231, 9.074], [5.15, 0.936, 10.305], [2.632, 8.129, 0.671], [5.007, 1.593, 3.158], [3.109, 4.051, 3.58], [0.18, 9.316, 1.735], [3.193, 5.004, 6.652], [9.275, 8.756, 8.577], [7.915, 6.394, 3.986], [4.882, 9.186, 7.051], [7.644, 10.907, 9.592], [4.513, 5.92, 1.67], [10.027, 1.444, 9.877], [9.65, 4.75, 5.815], [0.998, 3.674, 4.683], [3.469, 2.274, 7.952], [9.167, 1.432, 3.117], [0.858, 1.003, 3.501], [4.672, 10.403, 1.389], [5.574, 0.847, 6.145], [2.238, 7.932, 6.497], [8.887, 4.27, 1.874]]}}, "structure_relaxed_by_dft": {"cubic_cell_side_angstrom": 11.343, "positions_angstrom": {"Al": [[6.122, 3.289, 0.86], [9.236, 11.095, 0.848], [10.487, 11.255, 7.099], [8.8, 8.635, 0.013], [0.862, 0.894, 0.676], [6.101, 6.341, 6.511]], "O": [[3.466, 9.262, 1.456], [3.733, 2.594, 3.439], [1.906, 10.626, 9.273], [3.276, 6.641, 0.925], [8.355, 0.687, 1.934], [9.389, 3.013, 2.74], [4.035, 1.667, 9.32], [1.993, 1.527, 7.847], [10.615, 0.713, 3.156], [1.246, 8.474, 5.327], [8.613, 0.81, 9.388], [5.892, 2.081, 11.033], [3.932, 5.282, 3.092], [6.961, 1.51, 6.641], [4.374, 1.784, 6.718], [1.069, 8.043, 1.228], [4.161, 9.407, 8.507], [6.647, 6.124, 4.883], [5.971, 8.011, 7.017], [1.507, 4.149, 3.199], [7.108, 5.505, 7.67], [11.171, 10.707, 5.642], [6.151, 0.099, 9.333], [10.394, 0.842, 0.004], [2.643, 8.4, 10.447], [9.989, 4.776, 0.767], [0.893, 2.067, 4.724], [4.639, 5.425, 6.409], [1.784, 8.408, 7.957], [1.39, 1.655, 2.116], [9.552, 1.318, 6.826], [11.121, 0.828, 8.783], [7.846, 9.609, 8.626], [6.038, 9.586, 1.794], [8.372, 1.223, 4.477], [2.179, 6.269, 6.605], [9.845, 3.041, 10.003], [9.235, 6.028, 4.879], [8.93, 7.371, 7.779], [5.517, 7.041, 2.174], [8.729, 5.424, 9.764], [3.648, 8.577, 6.104], [9.927, 9.448, 1.161], [8.086, 10.335, 11.062], [9.735, 8.288, 10.006], [5.527, 1.01, 4.548], [4.554, 11.076, 11.247], [4.446, 0.296, 2.367], [2.586, 4.103, 5.268], [0.862, 10.579, 1.089], [11.16, 4.395, 5.373], [7.556, 7.718, 0.673], [10.272, 9.763, 7.889], [8.61, 3.496, 5.621], [7.742, 7.866, 3.261], [5.175, 4.731, 0.829], [1.635, 10.972, 3.944], [6.097, 2.5, 2.403], [7.899, 3.766, 0.533], [11.245, 9.208, 3.311], [3.082, 3.855, 7.815], [8.07, 5.335, 2.701], [1.5, 1.545, 10.563], [5.384, 10.626, 6.529], [9.726, 5.01, 7.387]], "Si": [[0.658, 9.813, 4.624], [9.152, 4.286, 10.779], [8.371, 1.912, 5.941], [6.709, 8.093, 1.99], [1.426, 0.793, 9.162], [8.566, 5.843, 8.171], [2.652, 9.204, 9.065], [5.122, 0.925, 10.281], [2.619, 8.101, 0.685], [5.013, 1.593, 3.153], [3.105, 4.039, 3.569], [0.169, 9.297, 1.725], [3.174, 4.986, 6.641], [9.258, 8.741, 8.535], [7.899, 6.387, 3.978], [4.874, 9.156, 7.037], [7.616, 10.881, 9.557], [4.509, 5.905, 1.68], [9.998, 1.444, 9.846], [9.625, 4.745, 5.803], [0.994, 3.657, 4.666], [3.446, 2.261, 7.928], [9.148, 1.423, 3.108], [0.869, 0.993, 3.481], [4.649, 10.376, 1.387], [5.565, 0.841, 6.136], [2.22, 7.91, 6.48], [8.877, 4.258, 1.874]]}}, "run_times": ["melt and quench on the learned potential PET-MAD-S 1.6 (99 atoms): 7,463 s on 4 vCPUs (AMD EPYC).", "r²SCAN+rVV10 relaxation in VASP, 6 runs (99 atoms): 255 to 604 s each on 16 vCPUs (AMD EPYC, Intel Xeon).", "r²SCAN response to a field in VASP, 4 runs (99 atoms): 902 to 1,587 s each on 16 vCPUs (AMD EPYC).", "r²SCAN+rVV10 force constants in VASP, 4 runs (99 atoms): 397 to 621 s each on 16 vCPUs (AMD EPYC).", "r²SCAN+rVV10 elastic constants in VASP, 6 runs (99 atoms): 666 to 1,236 s each on 16 vCPUs (AMD EPYC).", "HSE06 levels in VASP, 4 runs (99 atoms): 108 to 147 s each on 16 vCPUs (AMD EPYC).", "r²SCAN optical spectrum in VASP, 4 runs (99 atoms): 377 to 666 s each on 16 vCPUs (AMD EPYC, Intel Xeon).", "melt and quench on the learned potential PET-MAD-S 1.6 (with VASP's single points, to correct its pressure), 5 runs (99 atoms): 5,056 to 5,465 s each on 4 vCPUs (AMD EPYC).", "r²SCAN response to a field in VASP (again, by damped steps, as the Born charges had missed their sum rule), 2 runs (99 atoms): 1,373 to 1,541 s each on 16 vCPUs (AMD EPYC)."]}